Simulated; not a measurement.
{"formula": "La5InGe2", "space_group": "I4/mcm", "property": "a calculation that gave no result", "of": {"calculation": "magnetocrystalline anisotropy", "settings": {"functional": "r2SCAN", "self-consistent": false}}, "method": {"name": "magnetocrystalline anisotropy, for the crystal as relaxed in r²SCAN", "program": "dft"}, "caution": "The crystal's structure or ground state is in some doubt; see the notes after the results.", "structure": {"cell": {"a": 8.364, "c": 14.584}, "sites": [["La", "4c", 0, 0, 0], ["La", "16l", 0.1611, 0.6611, 0.1393], ["In", "4a", 0, 0, 0.25], ["Ge", "8h", 0.3549, 0.8549, 0]], "relaxed_in": "r²SCAN", "starting_structure": "a calculated one from the Alexandria database"}, "ground_state": {"method": "r²SCAN", "program": "dft", "energy_above_hull_meV_per_atom": 21, "magnetic_order": "ferromagnetic", "kind_of_order_is_decided_in_this_method": false}, "notes_on_the_results": {"notes": ["The anisotropy is not settled, since the spins' response to spin–orbit coupling could not be solved.", "The remaining notes are on the crystal's structure and ground state.", "DFT often gives a metal weak moments that the real one lacks, so this one's may not be real."]}, "run_times": {"this_calculation": ["r²SCAN single point with force-theorem magnetic anisotropy, stopped by an error (16 atoms, 75 k-points, spin-polarised): 3.7 min on 16 vCPUs (AMD EPYC)."]}}